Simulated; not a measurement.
{"formula": "Ba2SrAg6", "space_group": "P6/mmm", "property": "plasma frequency and Fermi velocity", "method": {"name": "r²SCAN", "program": "The DFT code and BoltzTraP2 26.3.1", "known_error": "In our tests on 28 metals, its plasma frequencies missed the measured ones by 13% in the median and were mostly too high, most of all in the magnets Fe and FeSn, at 1.7 and 2.6 times the measured."}, "notes": ["BoltzTraP2 interpolated the bands from 480 irreducible k-points. The sums over the Fermi surface are at 300 K, without spin–orbit coupling. The plasma frequency is Drude's, unscreened. All electrons are taken to have one mean free path λ, which isn't calculated. Correlations that make electrons heavier are left out."], "values": {"plasma_frequency_eV": 4.01, "rms_fermi_velocity_1e5_m_per_s": 7.25, "resistivity_times_mean_free_path_1e-16_ohm_m2": 23.2, "lowest_plasma_frequency_eV": 3.11, "highest_plasma_frequency_eV": 4.39, "resistivity_times_mean_free_path_along_best_axis_1e-16_ohm_m2": 20.2, "resistivity_times_mean_free_path_along_worst_axis_1e-16_ohm_m2": 33.1}, "structure": {"cell": {"a": 8.348, "c": 4.294}, "sites": [["Ba", "2c", "1/3", "2/3", 0], ["Sr", "1a", 0, 0, 0], ["Ag", "6k", 0.3309, 0, 0.5]], "relaxed_in": "r²SCAN", "starting_structure": "a calculated one from the Alexandria database"}, "ground_state": {"method": "r²SCAN", "program": "dft", "energy_above_hull_meV_per_atom": 10, "magnetic_order": "none"}, "notes_on_the_results": {"notes": ["The plasma frequency is 4.39 eV in the ab plane and 3.11 along c, with a root mean square of 4.01. On their own k-mesh, these sums have 0.34 states per eV and atom at the Fermi level.", "The resistivity times λ is 20.2 × 10⁻¹⁶ Ω m² in the ab plane and 33.1 along c, with a harmonic mean of 23.2."]}, "run_times": {"this_property": ["r²SCAN single point with band energies (9 atoms, 225 k-points, bands at 42 k-points): 21 s on 4 vCPUs (AMD EPYC).", "r²SCAN single point with band energies, 6 runs (9 atoms, 225 k-points): from 8 s (bands at 80 k-points) to 18 s (bands at 320 k-points) on 16 vCPUs (AMD EPYC), summing to 89 s.", "BoltzTraP2, band interpolation and Boltzmann transport, 4 runs (9 atoms, 6 bands): from 6 s (42 irreducible k-points) to 9 s (80 irreducible k-points) on 4 vCPUs (AMD EPYC), summing to 30 s.", "Together these used 27 vCPU-minutes."]}}